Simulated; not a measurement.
{"formula": "HfNbZn6", "space_group": "P4/mmm", "property": "Bader charges", "method": {"name": "r²SCAN, with Bader's analysis of the density", "program": "our DFT code", "known_error": "In our tests on over 100 crystals, our DFT code's and VASP's mean charges of an element differed by 0.01 e in the median, and by about 0.3 e at most, in perchlorates, where our DFT code's match a calculation with all the electrons."}, "notes": ["Sites are numbered by element in the order of the structure's list, and are given only where an element's atoms differ by 0.05 e or more.", "A Bader charge is not an oxidation state: in a salt it's usually smaller, and in an alloy it also counts how the atoms share the space.", "Our own script averages the atoms' charges, and gives any maximum of the density on a bond between two like atoms of a non-metal or metalloid to those atoms.", "Electrons between the atoms, as in an electride, count as an atom's unless the density has a maximum there.", "The values leave out spin–orbit coupling."], "structure": {"cell": {"a": 3.951, "c": 7.894}, "sites": [["Hf", "1a", 0, 0, 0], ["Nb", "1b", 0, 0, 0.5], ["Zn", "1c", 0.5, 0.5, 0], ["Zn", "1d", 0.5, 0.5, 0.5], ["Zn", "4i", 0, 0.5, 0.2564]], "relaxed_in": "r²SCAN", "starting_structure": "a calculated one from the Alexandria database"}, "values": {"mean_charges_e": {"Hf": 1.38, "Nb": 0.81, "Zn": -0.37}, "charges_of_unlike_sites_e": {"Zn1": -0.49, "Zn2": -0.25, "Zn3": -0.36}, "mean_basin_volumes_Å3": {"Hf": 14.7, "Nb": 15.8, "Zn": 15.5}}, "ground_state": {"method": "r²SCAN", "program": "our DFT code", "energy_above_hull_meV_per_atom": 15, "magnetic_order": "none"}, "run_times": {"this_property": ["Our DFT code, r²SCAN single point with Bader charges (8 atoms, 810 k-points): 22 s on 4 vCPUs (AMD EPYC)."]}}